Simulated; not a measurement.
{"formula": "Na3AlH6", "space_group": "P2_1/c", "property": "infrared spectrum", "method": {"name": "r²SCAN, from the harmonic vibrations at Γ and the Born charges", "program": "dft", "known_error": "In our tests of r²SCAN on 200 measured infrared and Raman lines of 41 crystals, half of the frequencies were within 1.6% and nine in ten within 7%, soft ones worst, but no intensity was compared with a measurement."}, "notes": ["By symmetry, the optical modes are 12Ag + 12Bg, seen in Raman spectra alone; and 17Au + 16Bu, seen in infrared spectra alone.", "Only a few kinds of bond are examined in naming a mode's motion, so it may also stretch others.", "The lines are at their harmonic, transverse frequencies. Stability away from Γ wasn't calculated. Intensities are areas, averaged over directions and for a mole of the formula as it's written. A relative one has the largest as 100, and is null where symmetry forbids the line. Brackets give the direction of the field that is absorbed. Only the main shares of the kinetic energy are given.", "The remaining notes are on the crystal's structure and ground state.", "The gap in r²SCAN is typically 20 to 30% too narrow, by our tests."], "values": {"infrared_active_lines": 33, "strongest_line_cm-1": 758, "its_intensity_km_per_mol": 2172, "total_intensity_km_per_mol": 14574, "highest_polar_longitudinal_frequency_cm-1": 1486, "lines": [{"frequency_cm-1": 108, "symmetry": "Au (∥ b)", "relative_intensity": 0, "raman_active": false, "kinetic_energy": "Na 83%"}, {"frequency_cm-1": 117, "symmetry": "Au (∥ b)", "relative_intensity": 0, "raman_active": false, "kinetic_energy": "Na 99%"}, {"frequency_cm-1": 120, "symmetry": "Bu (⊥ b)", "relative_intensity": 0, "raman_active": false, "kinetic_energy": "Na 99%"}, {"frequency_cm-1": 121, "symmetry": "Ag", "relative_intensity": null, "raman_active": true, "kinetic_energy": "Na 97%"}, {"frequency_cm-1": 132, "symmetry": "Bg", "relative_intensity": null, "raman_active": true, "kinetic_energy": "Na 98%"}, {"frequency_cm-1": 140, "symmetry": "Ag", "relative_intensity": null, "raman_active": true, "kinetic_energy": "Na 99%"}, {"frequency_cm-1": 149, "symmetry": "Bu (⊥ b)", "relative_intensity": 4, "raman_active": false, "kinetic_energy": "Al 53%, Na 38%", "motion": "shifts AlH₆ groups"}, {"frequency_cm-1": 156, "symmetry": "Au (∥ b)", "relative_intensity": 0, "raman_active": false, "kinetic_energy": "Na 60%, Al 35%"}, {"frequency_cm-1": 157, "symmetry": "Ag", "relative_intensity": null, "raman_active": true, "kinetic_energy": "Na 96%"}, {"frequency_cm-1": 161, "symmetry": "Au (∥ b)", "relative_intensity": 0, "raman_active": false, "kinetic_energy": "Na 93%"}, {"frequency_cm-1": 162, "symmetry": "Bu (⊥ b)", "relative_intensity": 4, "raman_active": false, "kinetic_energy": "Na 84%"}, {"frequency_cm-1": 163, "symmetry": "Bg", "relative_intensity": null, "raman_active": true, "kinetic_energy": "Na 98%"}, {"frequency_cm-1": 175, "symmetry": "Bg", "relative_intensity": null, "raman_active": true, "kinetic_energy": "Na 99%"}, {"frequency_cm-1": 184, "symmetry": "Bu (⊥ b)", "relative_intensity": 0, "raman_active": false, "kinetic_energy": "Na 96%"}, {"frequency_cm-1": 192, "symmetry": "Au (∥ b)", "relative_intensity": 0, "raman_active": false, "kinetic_energy": "Na 89%"}, {"frequency_cm-1": 219, "symmetry": "Bu (⊥ b)", "relative_intensity": 7, "raman_active": false, "kinetic_energy": "Na 62%, Al 32%"}, {"frequency_cm-1": 222, "symmetry": "Au (∥ b)", "relative_intensity": 4, "raman_active": false, "kinetic_energy": "Al 70%, Na 21%", "motion": "shifts AlH₆ groups"}, {"frequency_cm-1": 223, "symmetry": "Bu (⊥ b)", "relative_intensity": 9, "raman_active": false, "kinetic_energy": "Al 63%, Na 29%", "motion": "shifts AlH₆ groups"}, {"frequency_cm-1": 244, "symmetry": "Au (∥ b)", "relative_intensity": 5, "raman_active": false, "kinetic_energy": "Al 57%, Na 37%", "motion": "shifts AlH₆ groups"}, {"frequency_cm-1": 253, "symmetry": "Au (∥ b)", "relative_intensity": 0, "raman_active": false, "kinetic_energy": "Na 48%, Al 45%"}, {"frequency_cm-1": 256, "symmetry": "Bu (⊥ b)", "relative_intensity": 2, "raman_active": false, "kinetic_energy": "Na 55%, Al 39%"}, {"frequency_cm-1": 372, "symmetry": "Ag", "relative_intensity": null, "raman_active": true, "kinetic_energy": "H 95%", "motion": "turns AlH₆ groups"}, {"frequency_cm-1": 379, "symmetry": "Bg", "relative_intensity": null, "raman_active": true, "kinetic_energy": "H 99%", "motion": "turns AlH₆ groups"}, {"frequency_cm-1": 436, "symmetry": "Ag", "relative_intensity": null, "raman_active": true, "kinetic_energy": "H 98%", "motion": "turns AlH₆ groups"}, {"frequency_cm-1": 464, "symmetry": "Bg", "relative_intensity": null, "raman_active": true, "kinetic_energy": "H 99%", "motion": "turns AlH₆ groups"}, {"frequency_cm-1": 538, "symmetry": "Bg", "relative_intensity": null, "raman_active": true, "kinetic_energy": "H 98%", "motion": "turns AlH₆ groups"}, {"frequency_cm-1": 581, "symmetry": "Ag", "relative_intensity": null, "raman_active": true, "kinetic_energy": "H 99%", "motion": "turns AlH₆ groups"}, {"frequency_cm-1": 702, "symmetry": "Au (∥ b)", "relative_intensity": 2, "raman_active": false, "kinetic_energy": "H 96%", "motion": "bends AlH₆ groups"}, {"frequency_cm-1": 705, "symmetry": "Bu (⊥ b)", "relative_intensity": 73, "raman_active": false, "kinetic_energy": "H 86%", "motion": "bends AlH₆ groups"}, {"frequency_cm-1": 726, "symmetry": "Bu (⊥ b)", "relative_intensity": 65, "raman_active": false, "kinetic_energy": "H 92%", "motion": "bends AlH₆ groups"}, {"frequency_cm-1": 758, "symmetry": "Au (∥ b)", "relative_intensity": 100, "raman_active": false, "kinetic_energy": "H 89%", "motion": "bends AlH₆ groups"}, {"frequency_cm-1": 778, "symmetry": "Au (∥ b)", "relative_intensity": 14, "raman_active": false, "kinetic_energy": "H 98%", "motion": "bends AlH₆ groups"}, {"frequency_cm-1": 816, "symmetry": "Bu (⊥ b)", "relative_intensity": 27, "raman_active": false, "kinetic_energy": "H 96%", "motion": "bends AlH₆ groups"}, {"frequency_cm-1": 842, "symmetry": "Bu (⊥ b)", "relative_intensity": 70, "raman_active": false, "kinetic_energy": "H 94%", "motion": "bends AlH₆ groups"}, {"frequency_cm-1": 847, "symmetry": "Au (∥ b)", "relative_intensity": 14, "raman_active": false, "kinetic_energy": "H 97%", "motion": "bends AlH₆ groups"}, {"frequency_cm-1": 872, "symmetry": "Bu (⊥ b)", "relative_intensity": 49, "raman_active": false, "kinetic_energy": "H 96%", "motion": "bends AlH₆ groups"}, {"frequency_cm-1": 923, "symmetry": "Ag", "relative_intensity": null, "raman_active": true, "kinetic_energy": "H 100%", "motion": "bends AlH₆ groups"}, {"frequency_cm-1": 925, "symmetry": "Au (∥ b)", "relative_intensity": 12, "raman_active": false, "kinetic_energy": "H 94%", "motion": "bends AlH₆ groups"}, {"frequency_cm-1": 935, "symmetry": "Bu (⊥ b)", "relative_intensity": 8, "raman_active": false, "kinetic_energy": "H 96%", "motion": "bends AlH₆ groups"}, {"frequency_cm-1": 943, "symmetry": "Bg", "relative_intensity": null, "raman_active": true, "kinetic_energy": "H 100%", "motion": "bends AlH₆ groups"}, {"frequency_cm-1": 988, "symmetry": "Ag", "relative_intensity": null, "raman_active": true, "kinetic_energy": "H 100%", "motion": "bends AlH₆ groups"}, {"frequency_cm-1": 998, "symmetry": "Au (∥ b)", "relative_intensity": 4, "raman_active": false, "kinetic_energy": "H 95%", "motion": "bends AlH₆ groups"}, {"frequency_cm-1": 998, "symmetry": "Bg", "relative_intensity": null, "raman_active": true, "kinetic_energy": "H 100%", "motion": "bends AlH₆ groups"}, {"frequency_cm-1": 1011, "symmetry": "Ag", "relative_intensity": null, "raman_active": true, "kinetic_energy": "H 100%", "motion": "bends AlH₆ groups"}, {"frequency_cm-1": 1017, "symmetry": "Bg", "relative_intensity": null, "raman_active": true, "kinetic_energy": "H 100%", "motion": "bends AlH₆ groups"}, {"frequency_cm-1": 1193, "symmetry": "Ag", "relative_intensity": null, "raman_active": true, "kinetic_energy": "H 100%", "motion": "stretches Al–H antisymmetrically"}, {"frequency_cm-1": 1225, "symmetry": "Ag", "relative_intensity": null, "raman_active": true, "kinetic_energy": "H 100%", "motion": "stretches Al–H antisymmetrically"}, {"frequency_cm-1": 1244, "symmetry": "Bg", "relative_intensity": null, "raman_active": true, "kinetic_energy": "H 100%", "motion": "stretches Al–H antisymmetrically"}, {"frequency_cm-1": 1333, "symmetry": "Bu (⊥ b)", "relative_intensity": 26, "raman_active": false, "kinetic_energy": "H 99%", "motion": "stretches Al–H antisymmetrically"}, {"frequency_cm-1": 1342, "symmetry": "Au (∥ b)", "relative_intensity": 63, "raman_active": false, "kinetic_energy": "H 99%", "motion": "stretches Al–H antisymmetrically"}, {"frequency_cm-1": 1364, "symmetry": "Bu (⊥ b)", "relative_intensity": 53, "raman_active": false, "kinetic_energy": "H 99%", "motion": "stretches Al–H antisymmetrically"}, {"frequency_cm-1": 1365, "symmetry": "Bg", "relative_intensity": null, "raman_active": true, "kinetic_energy": "H 100%", "motion": "stretches Al–H antisymmetrically"}, {"frequency_cm-1": 1373, "symmetry": "Au (∥ b)", "relative_intensity": 0, "raman_active": false, "kinetic_energy": "H 98%", "motion": "stretches Al–H antisymmetrically"}, {"frequency_cm-1": 1394, "symmetry": "Bu (⊥ b)", "relative_intensity": 47, "raman_active": false, "kinetic_energy": "H 98%", "motion": "stretches Al–H antisymmetrically"}, {"frequency_cm-1": 1397, "symmetry": "Au (∥ b)", "relative_intensity": 4, "raman_active": false, "kinetic_energy": "H 98%", "motion": "stretches Al–H antisymmetrically"}, {"frequency_cm-1": 1585, "symmetry": "Bg", "relative_intensity": null, "raman_active": true, "kinetic_energy": "H 100%", "motion": "stretches Al–H symmetrically"}, {"frequency_cm-1": 1590, "symmetry": "Ag", "relative_intensity": null, "raman_active": true, "kinetic_energy": "H 100%", "motion": "stretches Al–H symmetrically"}]}, "structure": {"cell": {"a": 5.312, "b": 5.503, "c": 9.297, "beta": 124.8}, "sites": [["Na", "2a", 0, 0, 0], ["Na", "4e", 0.2581, 0.0482, 0.7474], ["Al", "2d", 0.5, 0, 0.5], ["H", "4e", 0.1841, 0.045, 0.283], ["H", "4e", 0.2732, 0.6699, 0.0443], ["H", "4e", 0.3994, 0.2327, 0.0612]], "relaxed_in": "r²SCAN", "starting_structure": "a measured one, of the deuterated compound, from the Crystallography Open Database"}, "ground_state": {"method": "r²SCAN", "program": "dft", "energy_above_hull_meV_per_atom": 0, "magnetic_order": "none"}, "notes_on_the_results": {"notes": ["The Born charges, as means over directions and each element's atoms, are 1.03 for Na, 2.05 for Al and −0.86 for H. A line's dipole needn't follow from the mean Born charges, since their principal values run from −1.19 to −0.67 for H."]}, "run_times": {"this_property": ["r²SCAN DFPT Γ-point phonons, permittivity and Born charges with their ground state (20 atoms, 36 k-points, further k-points of its own for the field's response): 33 s on 16 vCPUs (AMD EPYC)."]}}